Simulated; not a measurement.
{"series": "La in place of the oxide's cation, in a stack of monoclinic HfO₂(010) between TiN(001) electrodes with 3.7 more O per nm², by its depth", "what_changes": "its depth", "about": "These values are gathered from the members' own records, and the series may have further members that aren't given here. A pair of members is compared in the methods that have both. The methods disagree on it if two put it in opposite orders, each by more than any stated margin, and it's otherwise too close to tell if one is within that margin. Signs are counted likewise. A percentage is null where the mean size is within the margin. Agreement between methods doesn't show that they're right.", "quantities": [{"quantity": "the formation energy at the electrode's Fermi level, with atoms from their elements, in eV", "methods_and_checks": ["Plane-wave PAW DFT, with waves that fade out about a cutoff of 510 eV and end at 561, a shifted 2×2×1 k-mesh and 0.2 eV of Gaussian smearing, extrapolated to none. The meta-GGA r²SCAN relaxed all the atoms, and so did the screened hybrid HSE06 for a defect that was put over 3.5 Å into the oxide. The other values, with the meta-GGA LAK's and the GGA PBEsol's, are single points on r²SCAN's structures. Each functional's last run had a search for lower electronic states, and a free spin unless a note says otherwise. A hybrid gives the oxide the widest gap of these, and is the least suited to the metal. Against 10 measured barriers for electrons, in stacks with stoichiometric interfaces, HSE06 was 1.34 eV off on average (42% of their size), mostly too low. That failed our check, as it did no better between like cases than predicting no change. Against 8 measured barriers for electrons, in stacks with oxidised interfaces, HSE06 was 0.80 eV off on average (25% of their size), mostly too low. That failed our check, as it did no better between like cases than predicting no change. A defect's shift of the barrier had the measured sign in 9 of 9 cases in HSE06, as a median over sites, though 7 of those medians were under 0.1 eV. No formation energy or size of a shift was checked. The cell is neutral, so any charge on the defect comes from the electrodes, whose Fermi level sets it. Every value is for this cell's 9.4 × 10¹³ defects per cm², with no correction to a lone defect. Inside the oxide that density favours smaller charges, lowers a positive defect's levels and raises a negative one's. No value has vibrations or temperature. "], "members": [{"member": "2.8 Å from the electrode's outer plane at interface 1, where Hf131 had six O", "HSE06": 0.26, "LAK": 0.48, "r²SCAN": 0.36, "PBEsol": 0.25}, {"member": "5.9 Å from the electrode's outer plane at interface 1, in the monoclinic HfO₂, where Hf157 had seven O", "note": "Its charge state is −1 in HSE06, LAK and r²SCAN.", "HSE06": 1.59, "LAK": 1.99, "r²SCAN": 1.77}, {"member": "8.4 Å from the electrode's outer plane at interface 1, in the monoclinic HfO₂, where Hf182 had seven O", "note": "Its charge state is −1 in HSE06, LAK and r²SCAN.", "HSE06": 1.38, "LAK": 1.87, "r²SCAN": 1.61}, {"member": "10.8 Å from the electrode's outer plane at interface 2, in the monoclinic HfO₂, where Hf205 had seven O", "note": "Its charge state is −1 in HSE06, LAK and r²SCAN.", "HSE06": 1.48, "LAK": 2.0, "r²SCAN": 1.72}], "agreement": {"margin": 0.05, "all methods": {"on_each_member's_sign": {"agree": 4, "disagree": 0}, "on_each_pair's_order": {"agree": 5, "disagree": 0, "too_close_to_tell": 1}}, "LAK against HSE06": {"on_each_member's_sign": {"agree": 4, "disagree": 0}, "on_each_pair's_order": {"agree": 5, "disagree": 0, "too_close_to_tell": 1}, "mean_difference": 0.408, "mean_absolute_difference_as_percent_of_the_mean_size": 34.6, "mean_absolute_difference_in_changes_between_members_as_percent_of_their_mean_size": 24.2}, "r²SCAN against HSE06": {"on_each_member's_sign": {"agree": 4, "disagree": 0}, "on_each_pair's_order": {"agree": 5, "disagree": 0, "too_close_to_tell": 1}, "mean_difference": 0.188, "mean_absolute_difference_as_percent_of_the_mean_size": 15.9, "mean_absolute_difference_in_changes_between_members_as_percent_of_their_mean_size": 11.5}}}]}